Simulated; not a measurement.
{"formula": "CoMnSc2O6", "space_group": "P2_1/c", "property": "orbital make-up of the electronic states", "method": {"name": "r²SCAN+U (U = 2.3 eV on Co and 1.7 eV on Mn), with Löwdin's projections of the states", "program": "our DFT code", "known_error": "In our tests on eleven compounds of Cr to Ni, VASP's U, which acts on other orbitals than our DFT code's, gave the d states 1 to 9 points more of the valence edge, in one made the lowest empty state another band's, and moved the d states' centre up by up to 0.4 eV and the anion's p down by up to 0.6 in the five where those were compared, while another choice of orbitals often changes a share by 10 to 60% of itself."}, "notes": ["Our DFT code projects the states on free atoms' orbitals, made orthogonal by Löwdin's method, and our own script averages over energy, so counts and shares are approximate.", "A shell's centre is the mean energy of the middle 80% of its filled states, over all its element's atoms, and its marks are the means around their 10% and 90% points. Its count includes its share of the bonds, so a formally empty shell has one too.", "What a shell has below the lowest energy that is counted, as in the 2s bands of N, O and F, is left out, so its count can be short.", "Energies are from the valence-band top, and states are counted down to −12 eV. A shell may have gaps between its marks, so its centre is a mean and needn't be a level. Weight in a distant band can pull a mark far out, and the centre too.", "The U lowers the filled states of the shell that it acts on and raises the empty ones, so these figures depend on its size.", "The shares of the highest filled and the lowest empty state are means over any states that are degenerate with them. Those within 0.3 eV can differ, since a flatter band nearby can outweigh that state.", "The rest of the states lies in shells that aren't named, such as most elements' outer s, or in no orbital, as between the atoms. Most metals' empty p shells aren't projected on, so their neighbours' counts and shares take in part of that weight.", "The d shell of Sc is wide enough to take in part of the neighbours' states, so its weight in the filled states can be too high.", "The remaining notes are on the crystal's structure and ground state.", "In our tests on oxides, the gap in r²SCAN with a U missed measured ones by 0.5 eV on average, and was about as often too wide as too narrow.", "r²SCAN+U can choose the wrong magnetic order, or give one to a crystal that really has none."], "caution": "The crystal's structure or ground state is in some doubt; see the notes after the results.", "structure": {"cell": {"a": 5.009, "b": 5.35, "c": 8.937, "beta": 123.25}, "sites": [["Co", "2a", 0, 0, 0], ["Mn", "2d", 0.5, 0, 0.5], ["Sc", "4e", 0.2153, 0.0736, 0.7444], ["O", "4e", 0.1329, 0.1839, 0.436], ["O", "4e", 0.2432, 0.7052, 0.419], ["O", "4e", 0.4074, 0.0647, 0.2647]], "relaxed_in": "r²SCAN+U (U = 2.3 eV on Co and 1.7 eV on Mn)", "starting_structure": "a guess, made by putting other elements into a known structure and scaling its cell"}, "values": {"filled_shells": {"Co 3d": {"electrons_per_atom": 7.1, "centre_eV": -2.75, "lower_mark_eV": -5.5, "upper_mark_eV": -0.3}, "Mn 3d": {"electrons_per_atom": 4.8, "centre_eV": -4.42, "lower_mark_eV": -6.3, "upper_mark_eV": -1.6}, "Sc 3d": {"electrons_per_atom": 1.2, "centre_eV": -3.57, "lower_mark_eV": -5.7, "upper_mark_eV": -1.6}, "O 2p": {"electrons_per_atom": 5.0, "centre_eV": -3.29, "lower_mark_eV": -5.6, "upper_mark_eV": -1.2}}, "shares_within_0.3_eV_of_the_valence_band_top_percent": {"Co 3d": 48, "O 2p": 45, "Sc 3d": 2, "Mn 3d": 2, "the rest": 2}, "shares_within_0.3_eV_of_the_conduction_band_bottom_percent": {"Mn 3d": 48, "O 2p": 35, "Sc 3d": 9, "Co 3d": 1, "the rest": 8}, "shares_of_the_highest_filled_state_percent": {"O 2p": 63, "Co 3d": 32, "Sc 3d": 2, "the rest": 3}, "shares_of_the_lowest_empty_state_percent": {"Mn 3d": 48, "O 2p": 30, "Sc 3d": 11, "Co 3d": 1, "the rest": 10}, "other_spins_edge_below_the_valence_band_top_eV": 0.12, "other_spins_edge_above_the_conduction_band_bottom_eV": 0.7, "top_and_bottom_have_opposite_spins": false}, "ground_state": {"method": "r²SCAN+U", "program": "our DFT code", "energy_above_hull_meV_per_atom": 33, "magnetic_order": "ferromagnetic"}, "notes_on_the_results": {"notes": ["The remaining notes are on the crystal's structure and ground state.", "The electrons with a U may settle in several states, and this is the lowest that a search found in this cell."]}, "run_times": {"this_property": ["Our DFT code, r²SCAN+U single point with density of states (20 atoms, 100 k-points, 968-point k-mesh for the density of states, spin-polarised): 94 s on 16 vCPUs (AMD EPYC)."]}}